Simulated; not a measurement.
{"material": "amorphous Si₇₉B₂₁ oxynitride with 51% N", "family": "silicate glasses and oxynitrides", "design": {"base": "Si", "second": "B", "second_percent": 21, "third": null, "third_percent": 0, "fourth": null, "fourth_percent": 0, "nitrogen": 51}, "nominal_atomic_percent": {"B": 8.37, "N": 30.68, "O": 29.48, "Si": 31.47}, "method": "One cell of this glass, which learned potentials quenched from the melt and DFT then relaxed. One cell's values scatter about the glass's. Springs kept the hot anions from pairing. So fast a quench leaves more disorder than a real glass has, and the composition may really crystallise or unmix. VASP then calculated the cells in r²SCAN+rVV10 at one k-point, without spin. A cell counts as relaxed if no force is over 0.15 eV/Å. A learned potential proposes how the ions follow a strain or a field, and directions in which it slides are pinned. That can leave one cell's modulus a fifth too high. The moduli are Voigt's averages, an upper bound. Neighbours are counted within 1.32 times the cation's usual distance to its three nearest anions, and their means are over the cations. The mean bond length averages each kind of bond's median. The formation energy is from the elements' crystals and molecules, whose runs had their own cutoff and k-meshes, with no correction. The electrons' responses are plain r²SCAN's. The spectrum is of independent electrons on a finer mesh, with the empty bands raised by HSE06's shift. Tauc's line is fitted where α is 30,000 to 200,000 per cm, and no gap is given where it ends well below the cells' lowest transitions. The index is at 633 nm, from ε∞ in a finite field, with that spectrum's dispersion.", "check_against_measurements": {"summary": "Against measurements on dense films and bulk glasses of oxides and oxynitrides, this method's mean error, and its root-mean-square error in a change, were: density 1% low and 5% (45 cases); Young's modulus 18% low and 21% (29 cases); index 1% high and 3% (34 cases); dielectric constant κ 3% low and 37% (76 cases); Tauc gap 13% low and 23% (31 cases, and 1 with no value). Over amorphous materials of all sorts, they were 1% high and 2% for 50 bond lengths, and 1% high and 13% for 53 coordination numbers. No formation energy or thermal conductivity was compared.", "properties": {"density": {"bar": "met", "least_change_taken_as_resolved": "12%"}, "Young's modulus": {"bar": "missed, with an error in a change of 21% (23% among films), against a bar of 11% and 64% for predicting no change", "least_change_taken_as_resolved": "26%"}, "refractive index": {"bar": "missed, with an error in a change of 4.1% among films, against a bar of 3.5% and 19% for predicting no change", "least_change_taken_as_resolved": "7%"}, "dielectric constant κ": {"bar": "missed, with an error in a change of 37% (45% among films), against a bar of 15% and 90% for predicting no change", "least_change_taken_as_resolved": "57%"}, "Tauc gap": {"bar": "missed, with an error in a change of 23%, against a bar of 9% and 39% for predicting no change", "least_change_taken_as_resolved": "26%"}, "mean bond length": {"bar": "missed, with an error in a change of 2.7% among films, against a bar of 2% and 22% for predicting no change", "least_change_taken_as_resolved": "4%"}, "mean coordination number": {"bar": "missed, with an error in a change of 13% (15% among films), against a bar of 10% and 69% for predicting no change", "least_change_taken_as_resolved": "17%"}}}, "caution": "Some of these results are doubtful; see the notes after them.", "atoms_in_the_cell": {"B": 8, "N": 30, "O": 29, "Si": 31}, "density_g_per_cm3": 2.477, "youngs_modulus_gpa": 127.587, "mean_coordination": 3.744, "mean_bond_length_angstrom": 1.645, "formation_energy_ev_per_atom": -1.833, "bulk_modulus_gpa": 84.359, "shear_modulus_gpa": 51.119, "failures": [], "structure_from_the_learned_potential": {"cubic_cell_side_angstrom": 10.754, "positions_angstrom": {"B": [[8.669, 2.935, 5.714], [5.311, 1.389, 1.167], [4.61, 3.046, 8.116], [7.639, 0.71, 8.688], [2.528, 9.505, 4.36], [5.082, 1.7, 4.474], [1.598, 8.375, 10.383], [0.098, 6.287, 0.67]], "N": [[4.257, 9.825, 9.538], [5.229, 0.53, 4.955], [1.158, 6.106, 4.37], [4.695, 1.729, 8.777], [9.598, 2.026, 5.868], [6.046, 4.927, 2.326], [9.604, 5.475, 0.629], [4.104, 3.921, 9.134], [0.477, 0.933, 10.475], [1.675, 6.808, 6.629], [3.148, 4.395, 2.534], [0.35, 7.511, 10.646], [6.453, 0.748, 1.455], [9.866, 7.672, 5.52], [5.688, 5.512, 5.111], [5.221, 2.982, 0.955], [3.846, 8.88, 4.389], [4.044, 9.996, 7.088], [2.016, 8.259, 8.973], [3.983, 0.977, 0.67], [0.414, 4.354, 6.41], [2.245, 2.754, 10.359], [8.59, 1.221, 9.375], [6.695, 0.051, 7.928], [4.89, 3.01, 4.094], [8.094, 3.117, 1.554], [1.031, 5.871, 1.649], [1.38, 5.278, 8.885], [7.754, 3.853, 5.576], [0.669, 2.543, 8.002]], "O": [[9.927, 7.123, 2.941], [9.15, 0.555, 1.217], [9.539, 9.558, 9.952], [9.492, 4.641, 8.784], [1.378, 2.038, 5.102], [8.003, 6.252, 6.882], [3.125, 4.586, 5.651], [2.223, 9.265, 0.442], [10.326, 7.424, 8.16], [10.72, 3.215, 0.907], [2.424, 0.008, 3.897], [1.391, 8.904, 4.806], [8.525, 9.203, 3.653], [3.093, 5.658, 0.103], [4.491, 9.319, 1.653], [9.978, 4.478, 3.127], [8.4, 10.534, 5.774], [7.756, 6.49, 4.245], [6.207, 8.992, 5.899], [1.336, 1.653, 2.375], [3.296, 7.144, 2.331], [8.162, 1.132, 3.497], [7.2, 4.757, 10.386], [5.006, 3.332, 6.83], [8.455, 7.028, 9.705], [8.261, 8.709, 7.544], [10.53, 0.156, 4.002], [1.983, 0.199, 8.423], [5.781, 7.562, 3.075]], "Si": [[1.348, 1.508, 9.134], [1.076, 2.087, 0.853], [4.051, 2.384, 10.302], [0.833, 7.499, 5.309], [8.954, 7.721, 4.051], [9.547, 4.021, 1.612], [0.164, 5.813, 3.078], [4.796, 9.787, 5.528], [7.897, 1.37, 1.903], [7.333, 5.385, 5.672], [5.013, 0.102, 8.345], [9.075, 7.452, 6.984], [1.688, 5.272, 5.761], [4.649, 3.805, 2.519], [4.669, 4.126, 5.444], [8.642, 5.409, 9.989], [2.692, 4.539, 9.759], [4.335, 8.257, 2.849], [9.598, 0.395, 10.431], [1.144, 1.005, 3.851], [2.978, 9.617, 8.396], [0.205, 4.217, 8.136], [8.939, 10.714, 4.262], [3.765, 10.049, 0.413], [1.299, 6.899, 8.244], [6.714, 3.99, 1.016], [6.191, 6.092, 3.544], [9.745, 8.012, 9.734], [7.365, 9.776, 6.707], [2.726, 5.747, 1.713], [0.335, 2.603, 6.236]]}}, "structure_relaxed_by_dft": {"cubic_cell_side_angstrom": 10.727, "positions_angstrom": {"B": [[8.637, 2.905, 5.682], [5.26, 1.38, 1.197], [4.631, 3.033, 8.098], [7.641, 0.735, 8.641], [2.537, 9.49, 4.327], [5.11, 1.681, 4.464], [1.572, 8.375, 10.368], [0.079, 6.292, 0.677]], "N": [[4.248, 9.808, 9.525], [5.302, 0.528, 4.982], [1.17, 6.077, 4.357], [4.718, 1.723, 8.774], [9.558, 2.006, 5.911], [6.016, 4.916, 2.315], [9.547, 5.483, 0.645], [4.083, 3.912, 9.081], [0.478, 0.916, 10.468], [1.676, 6.794, 6.614], [3.132, 4.405, 2.565], [0.328, 7.511, 10.624], [6.38, 0.76, 1.575], [9.847, 7.642, 5.499], [5.671, 5.487, 5.093], [5.187, 2.987, 0.934], [3.853, 8.868, 4.371], [4.047, 9.966, 7.074], [1.995, 8.258, 8.954], [3.943, 0.982, 0.678], [0.403, 4.343, 6.403], [2.229, 2.76, 10.333], [8.588, 1.265, 9.327], [6.696, 0.045, 7.899], [4.868, 2.981, 4.078], [8.048, 3.11, 1.53], [1.028, 5.854, 1.629], [1.366, 5.268, 8.872], [7.726, 3.813, 5.455], [0.655, 2.539, 8.003]], "O": [[9.91, 7.079, 2.928], [9.072, 0.547, 1.198], [9.525, 9.56, 9.863], [9.448, 4.645, 8.769], [1.375, 2.025, 5.124], [7.994, 6.19, 6.851], [3.117, 4.546, 5.677], [2.21, 9.256, 0.459], [10.301, 7.402, 8.135], [10.664, 3.211, 0.853], [2.434, 0.025, 3.865], [1.396, 8.882, 4.766], [8.515, 9.18, 3.614], [3.115, 5.627, 0.107], [4.499, 9.296, 1.636], [9.97, 4.422, 3.114], [8.425, 10.458, 5.762], [7.738, 6.472, 4.227], [6.201, 8.936, 5.882], [1.312, 1.713, 2.387], [3.291, 7.14, 2.322], [8.179, 1.158, 3.51], [7.146, 4.759, 10.345], [5.037, 3.309, 6.81], [8.417, 7.03, 9.681], [8.232, 8.652, 7.528], [10.525, 0.156, 3.988], [1.984, 0.214, 8.4], [5.789, 7.554, 3.058]], "Si": [[1.334, 1.506, 9.126], [1.061, 2.096, 0.851], [4.037, 2.38, 10.278], [0.846, 7.48, 5.282], [8.943, 7.698, 4.026], [9.503, 4.01, 1.595], [0.179, 5.763, 3.068], [4.803, 9.763, 5.516], [7.848, 1.377, 1.926], [7.325, 5.345, 5.628], [5.018, 0.099, 8.328], [9.054, 7.407, 6.958], [1.687, 5.254, 5.757], [4.621, 3.79, 2.516], [4.659, 4.096, 5.434], [8.596, 5.412, 9.975], [2.685, 4.528, 9.726], [4.338, 8.244, 2.839], [9.561, 0.407, 10.396], [1.154, 1.022, 3.846], [2.972, 9.597, 8.38], [0.188, 4.215, 8.129], [8.936, 10.684, 4.246], [3.743, 10.026, 0.421], [1.301, 6.888, 8.229], [6.673, 3.99, 1.003], [6.166, 6.079, 3.532], [9.711, 8.005, 9.702], [7.355, 9.733, 6.687], [2.718, 5.742, 1.71], [0.321, 2.594, 6.246]]}}, "notes_on_the_results": {"known_limit": "Over the 6 cells of amorphous Si₇₉B₂₁ oxynitride with 51% N, 7 of the 49 B atoms have only two neighbours. The learned potential's fast quench often leaves such atoms, so boron's coordination here, and the properties that depend on it, needn't be a real glass's. "}, "run_times": ["melt and quench on the learned potential PET-MAD-S 1.6 (with VASP's single points, to correct its pressure), 6 runs (98 to 100 atoms): 3,528 to 7,263 s each on 4 vCPUs (AMD EPYC, Intel Xeon).", "r²SCAN+rVV10 relaxation in VASP, 6 runs (98 to 100 atoms): 289 to 716 s each on 16 vCPUs (AMD EPYC, Intel Xeon).", "r²SCAN response to a field in VASP, 3 runs (98 to 100 atoms): 770 to 1,076 s each on 16 vCPUs (AMD EPYC, Intel Xeon).", "r²SCAN+rVV10 force constants in VASP, 3 runs (98 to 100 atoms): 527 to 1,113 s each on 16 vCPUs (AMD EPYC).", "r²SCAN+rVV10 elastic constants in VASP, 6 runs (98 to 100 atoms): 699 to 1,027 s each on 16 vCPUs (AMD EPYC, Intel Xeon).", "HSE06 levels in VASP, 4 runs (98 to 100 atoms): 89 to 622 s each on 16 vCPUs (AMD EPYC, Intel Xeon).", "r²SCAN optical spectrum in VASP, 4 runs (98 to 100 atoms): 286 to 1,243 s each on 16 vCPUs (AMD EPYC, Intel Xeon).", "r²SCAN response to a field in VASP, with no result: 61 s on 16 vCPUs (Intel Xeon)."]}